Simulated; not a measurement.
{"formula": "CrRh4AuGa2", "space_group": "P4/mmm", "property": "magnetic moments under pressure", "method": {"name": "r²SCAN, from cells of slightly less and more volume with the shape and atoms relaxed, at 0 K", "program": "dft", "known_error": "In our tests of r²SCAN on three strongly magnetic metals, the net moment's fall with pressure was within 12% of the measured one in two of them, but three times too small in YFe₂, and in 29 crystals whose d ln m/d ln V was 1 or more, another meta-GGA found no magnetic order in half, and typically differed by a factor of two in the rest."}, "notes": ["The values leave out spin–orbit coupling.", "The remaining notes are on the crystal's structure and ground state.", "r²SCAN puts the magnetic metals Cr, Fe and Co too low in energy beside many of their compounds, so one that has been made can seem unstable, most of all where that element is among its competing phases.", "r²SCAN can give a metal moments that are too large, or that the real one lacks, and can choose the wrong order."], "structure": {"cell": {"a": 4.027, "c": 6.957}, "sites": [["Cr", "1a", 0, 0, 0], ["Rh", "4i", 0, 0.5, 0.2314], ["Au", "1d", 0.5, 0.5, 0.5], ["Ga", "1b", 0, 0, 0.5], ["Ga", "1c", 0.5, 0.5, 0]], "relaxed_in": "r²SCAN", "starting_structure": "a calculated one from the Open Quantum Materials Database"}, "values": {"log_moment_slope_with_log_volume": 1.27, "hydrostatic_bulk_modulus_GPa": 206}, "ground_state": {"method": "r²SCAN", "program": "dft", "energy_above_hull_meV_per_atom": 57, "magnetic_order": "antiferromagnetic"}, "notes_on_the_results": {"notes": ["With 2% less and more volume (steps of 0.02 in ln V), and the shape and atoms relaxed, in the same magnetic order, the pressure changes by +4.34 and −3.91 GPa, which is a bulk modulus of 206 GPa. Each 1% of volume changes a by 0.36% and c by 0.29%.", "The integral of the spin density's size, which is 0.41 μB per atom, changes by −2.50% when squeezed and by +2.60% when stretched, so d ln m/d ln V is 1.27."]}, "run_times": {"this_property": ["r²SCAN relaxation in a fixed cell, 7 runs (16 atoms, 392 k-points, spin-polarised): from 24 s (1 step) to 58 s (3 steps) on 16 vCPUs, summing to 4.2 min."]}}